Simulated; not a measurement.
{"formula": "BaCaRh4", "space_group": "F-43m", "property": "orbital make-up of the electronic states", "method": {"name": "r²SCAN, with Löwdin's projections of the states", "program": "our DFT code", "known_error": "In our tests on 61 crystals, our DFT code and VASP agreed within 0.05 eV on a centre and 1 point on a share nine times in ten, but another choice of orbitals often changes a share by 10 to 60% of itself, and typically moves a centre by 0.1 eV, or by 0.3 for an early metal's d and 0.7 for a metal's p."}, "notes": ["Our DFT code projects the states on free atoms' orbitals, made orthogonal by Löwdin's method, and our own script averages over energy, so counts and shares are approximate.", "A shell's centre is the mean energy of the middle 80% of its filled states, over all its element's atoms, and its marks are the means around their 10% and 90% points. Its count includes its share of the bonds, so a formally empty shell has one too.", "Energies are from the Fermi level, and states are counted down to −12 eV, or −17 for Ba 5p. A shell may have gaps between its marks, so its centre is a mean and needn't be a level. Weight in a distant band can pull a mark far out, and the centre too.", "Densities of states are of both spins, and are converged to about 5%, except beside narrow peaks and in dips. Those at the Fermi level are averaged over about 0.1 eV, so beside a steep edge they take in its tail.", "The rest of the states lies in shells that aren't named, such as most elements' outer s, or in no orbital, as between the atoms. Most metals' empty p shells aren't projected on, so their neighbours' counts and shares take in part of that weight.", "The empty d shells of Ba and Ca are projected on for the shares, and not for the counts.", "The d shells of Ba and Ca are wide enough to take in part of the neighbours' states, so their weight at the Fermi level can be too high.", "These states are calculated without spin–orbit coupling, which would split Ba 5p."], "caution": "The crystal's structure or ground state is in some doubt; see the notes after the results.", "values": {"filled_shells": {"Ba 5p": {"electrons_per_atom": 5.9, "centre_eV": -12.68, "lower_mark_eV": -12.8, "upper_mark_eV": -10.8}, "Rh 4d": {"electrons_per_atom": 8.5, "centre_eV": -1.97, "lower_mark_eV": -3.6, "upper_mark_eV": -0.5}}, "states_at_the_fermi_level_per_eV_per_atom": 0.81, "mean_states_per_eV_per_atom_in_ranges_from_the_fermi_level": {"−1.5 to 0 eV": 1.66, "−0.3 to 0 eV": 0.94, "0 to 0.3 eV": 0.85, "0 to 1.5 eV": 0.55}, "shares_at_the_fermi_level_percent": {"Rh 4d": 87, "Ba 5d": 4, "Ca 3d": 2, "the rest": 7}, "states_at_the_fermi_level_per_eV_per_atom_of_its_element": {"Ba 5d": 0.18, "Ca 3d": 0.098, "Rh 4d": 1.05}}, "structure": {"cell": {"a": 7.692}, "sites": [["Ba", "4a", 0, 0, 0], ["Ca", "4c", 0.25, 0.25, 0.25], ["Rh", "16e", 0.6245, 0.6245, 0.6245]], "relaxed_in": "r²SCAN", "starting_structure": "a calculated one from the Alexandria database"}, "ground_state": {"method": "r²SCAN", "program": "our DFT code", "energy_above_hull_meV_per_atom": 64, "magnetic_order": "ferromagnetic"}, "notes_on_the_results": {"notes": ["Within 1.5 eV of the Fermi level the density of states, per eV and atom and averaged over about 0.1 eV, is highest (2.87) at −0.65 eV. It stays above half of that from −0.97 to −0.28 eV. Within 1.5 eV of the Fermi level it is lowest (0.33) at +1.00 eV.", "The remaining notes are on the crystal's structure and ground state.", "DFT often gives a metal weak moments that the real one lacks, so this one's may not be real."]}, "run_times": {"this_property": ["Our DFT code, r²SCAN single point with density of states, 4 runs (6 atoms, 8×8×8 k-mesh, 15×15×15 k-mesh for the density of states, spin-polarised): 64 to 95 s each on 4 vCPUs (AMD EPYC), summing to 5.0 min.", "Our DFT code, r²SCAN single point with density of states, 2 runs (6 atoms, 12×12×12 k-mesh, 15×15×15 k-mesh for the density of states, spin-polarised): 35 to 51 s each on 16 vCPUs (AMD EPYC).", "Together these used 43 vCPU-minutes.", "Of these, the runs added for the analysis of the shells (methods run: r²SCAN) used 20 vCPU-minutes.", "Of these, the runs added for the analysis of the Fermi level (methods run: r²SCAN) used 23 vCPU-minutes.", "A calculation may also rest on runs that weren't added for it."]}}